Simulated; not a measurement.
{"formula": "K2PtCl6", "space_group": "I4/m", "property": "spin–orbit splittings at the band edges", "method": {"name": "r²SCAN with spin–orbit coupling", "program": "dft", "known_error": "In our tests on 11 semiconductors with no atom heavier than tellurium, r²SCAN's split-off energies were typically 5% under the measured ones (in Carrier and Wei, arXiv:cond-mat/0403409), while its gaps are usually too narrow, and its spin splittings have had only one test against measurement (Sakano et al., arXiv:1205.3005)."}, "notes": ["The bands, and so the gap, were made self-consistent with spin–orbit coupling, with no atom moved.", "The crystal has an inversion, which with time reversal keeps every level twofold, so no band's spins are split.", "Coordinates of k are in the reciprocal axes of the conventional cell.", "The remaining notes are on the crystal's structure and ground state.", "In our tests on compounds of Rh, Ir, Pd, Pt or Au with oxygen or a halogen, the gap in r²SCAN+rVV10 was typically 30 to 50% narrower than HSE06's, which may itself be too wide.", "With spin–orbit coupling a gap in r²SCAN+rVV10 is usually too narrow, so it needn't be nearer the real one than the gap without."], "structure": {"cell": {"a": 6.814, "c": 9.717}, "sites": [["K", "4d", 0, 0.5, 0.25], ["Pt", "2a", 0, 0, 0], ["Cl", "4e", 0, 0, 0.2395], ["Cl", "8h", 0.2253, 0.2566, 0]], "relaxed_in": "r²SCAN+rVV10", "starting_structure": "a calculated one from the Open Quantum Materials Database"}, "values": {"r²SCAN_gap_without_the_coupling_eV": 1.98, "r²SCAN_gap_with_the_coupling_eV": 1.86, "valence_top_at": "zone-boundary point k = (0.5, 0.5, 0)", "conduction_bottom_at": "zone-boundary point k = (0.5, 0.5, 0)", "valence_spin_splitting_meV": 0, "valence_spin_splitting_coefficient_α_eV_Å": 0, "conduction_spin_splitting_meV": 0, "conduction_spin_splitting_coefficient_α_eV_Å": 0}, "ground_state": {"method": "r²SCAN+rVV10", "program": "dft", "energy_above_hull_meV_per_atom": 0, "magnetic_order": "none"}, "notes_on_the_results": {"notes": ["Without the coupling, the valence edge at the zone-boundary point k = (0.5, 0.5, 0.5) has three levels within 268 meV. With it, the second pair of levels there lies 460 meV lower than the first, and the third 526 meV lower. The closest fit to one threefold level has a split-off energy of 423 meV, with the reverse of the coupling's sign in p orbitals. That doesn't count as a value, since the fit misses one of the levels by 37 meV.", "Without the coupling, the conduction edge isn't a threefold level that lies clear of the other bands, so it gets no split-off energy."]}, "run_times": {"this_property": ["r²SCAN single point, 2 runs (9 atoms): 14 s (4×4×4 k-mesh) and 16 s (200 k-points) on 4 vCPUs (Intel Xeon).", "r²SCAN single point with band energies, 2 runs (9 atoms, 4×4×4 k-mesh): 12 s (bands at 42 k-points) and 12 s (bands at 21 k-points) on 4 vCPUs (Intel Xeon).", "r²SCAN+SOC single point with band energies (9 atoms, 4×4×4 k-mesh, with a search for the band edges over many further k-points): 8 s on 16 vCPUs (Intel Xeon).", "Together these used 5.7 vCPU-minutes."]}}